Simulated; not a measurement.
{"formula": "RbLi3Se2", "space_group": "C2/m", "property": "spin–orbit splittings at the band edges", "method": {"name": "r²SCAN with spin–orbit coupling", "program": "dft", "known_error": "In our tests on 11 semiconductors with no atom heavier than tellurium, r²SCAN's split-off energies were typically 5% under the measured ones (in Carrier and Wei, arXiv:cond-mat/0403409), while its gaps are usually too narrow, and its spin splittings have had only one test against measurement (Sakano et al., arXiv:1205.3005)."}, "notes": ["The bands, and so the gap, were made self-consistent with spin–orbit coupling, with no atom moved.", "The crystal has an inversion, which with time reversal keeps every level twofold, so no band's spins are split.", "The remaining notes are on the crystal's structure and ground state.", "The gap in r²SCAN is typically 20 to 30% too narrow, by our tests."], "values": {"r²SCAN_gap_without_the_coupling_eV": 3.21, "r²SCAN_gap_with_the_coupling_eV": 3.16, "valence_top_at": "Γ", "conduction_bottom_at": "Γ", "valence_spin_splitting_meV": 0, "valence_spin_splitting_coefficient_α_eV_Å": 0, "conduction_spin_splitting_meV": 0, "conduction_spin_splitting_coefficient_α_eV_Å": 0}, "structure": {"cell": {"a": 16.7, "b": 4.345, "c": 8.515, "beta": 114.63}, "sites": [["Rb", "4i", 0.1309, 0, 0.0432], ["Li", "4i", 0.0623, 0, 0.394], ["Li", "4i", 0.3111, 0, 0.5411], ["Li", "4i", 0.4018, 0, 0.3626], ["Se", "4i", 0.1976, 0, 0.6659], ["Se", "4i", 0.477, 0, 0.7352]], "relaxed_in": "r²SCAN", "starting_structure": "a calculated one, made by putting other elements into a structure from the Materials Project or the Crystallography Open Database and relaxing it with the learned potential PET-OMat"}, "ground_state": {"method": "r²SCAN", "program": "dft", "energy_above_hull_meV_per_atom": 38, "magnetic_order": "none"}, "notes_on_the_results": {"notes": ["Without the coupling, neither edge is a threefold level that lies clear of the other bands, so no split-off energy is given."]}, "run_times": {"this_property": ["r²SCAN+SOC single point with band energies (12 atoms, 36 k-points, with a search for the band edges over many further k-points): 11 s on 16 vCPUs (Intel Xeon)."]}}